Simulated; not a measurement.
{"formula": "Ga2Te5", "space_group": "C2/m", "property": "quasiparticle band gap", "method": {"name": "G₀W₀ from r²SCAN, without phonons or spin–orbit coupling, but for the values that name the coupling", "program": "dft", "known_error": "In our tests on 16 semiconductors with heavy atoms, none an oxide, G₀W₀ from r²SCAN missed the measured band gap by 0.2 eV on average without spin–orbit coupling, and by 0.13 with it."}, "notes": ["For the gap with spin–orbit coupling, each band edge is moved as the coupling moves it in r²SCAN.", "The DFT code gives the quasiparticle levels, and our own scripts extrapolate them in plane waves and k-points and interpolate them onto a denser mesh of k-points.", "Coordinates of k are in the reciprocal axes of the conventional cell."], "caution": "The crystal's structure or ground state is in some doubt; see the notes after the results.", "structure": {"cell": {"a": 13.363, "b": 4.172, "c": 9.955, "beta": 126.14}, "sites": [["Ga", "4i", 0.3773, 0, 0.5954], ["Te", "2a", 0, 0, 0], ["Te", "4i", 0.1819, 0, 0.6084], ["Te", "4i", 0.4085, 0, 0.1226]], "relaxed_in": "r²SCAN+rVV10", "starting_structure": "a calculated one from the Alexandria database"}, "values": {"band_gap_eV": 0.91, "gap_type": "indirect", "valence_top_at": "near k = (0.07, 0.18, −0.02)", "conduction_bottom_at": "zone-boundary point k = (1, 0, −0.5)", "least_direct_gap_eV": 1.3, "least_direct_gap_at": "near k = (0.9, 0, −0.26)", "numerical_error_eV": 0.08, "quasiparticle_weight_at_valence_top": 0.76, "quasiparticle_weight_at_conduction_bottom": 0.77, "gap_between_the_same_states_in_r²SCAN_eV": 0.54, "gap_between_the_same_states_with_bare_exchange_eV": 4.6, "band_gap_with_spin_orbit_eV": 0.9, "valence_top_with_spin_orbit_at": "near k = (0, 0.18, 0)", "least_direct_gap_with_spin_orbit_eV": 1.17}, "measured": ["Measured on Ga2Te5 (I4/m): smallest direct gap 1.36 eV (film, optical absorption corrected for scattering)."], "ground_state": {"method": "r²SCAN+rVV10", "program": "dft", "energy_above_hull_meV_per_atom": 7, "band_gap_eV": 0.53, "band_gap_with_spin_orbit_eV": 0.52, "magnetic_order": "none"}, "notes_on_the_results": {"notes": ["G₀W₀ starts from r²SCAN without rVV10, whose gap on this structure is 0.54 eV.", "On 30 k-points, with the screening and the empty bands cut off at 100 eV, G₀W₀'s gap is an unconverged 0.92 eV. Extrapolating the mesh, from 16 and 30 points, changes that by −0.03 eV. Extrapolating the basis, by runs with harder PAW files and cutoffs of up to 260 eV on a coarser mesh, and by a remainder that is fitted to higher cutoffs in small cells, changes it by +0.02 eV. An edge lies between the mesh's points, where the correction is interpolated. The numerical error is about ±0.08 eV, mostly from the basis.", "Spin–orbit coupling changes r²SCAN's gap by under 0.02 eV.", "The remaining notes are on the crystal's structure and ground state.", "The crystal lies 7 meV per atom above another structure of this formula, one from the Materials Project in space group I4/m."]}, "run_times": {"this_property": ["G₀W₀@r²SCAN quasiparticle energies with their ground state, 4 runs (7 atoms): from 8 s (3 k-points, 562 bands, 100 eV screening cutoff) to 34 s (3 k-points, 1,139 bands, 165 eV screening cutoff) on 4 vCPUs (AMD EPYC), summing to 81 s.", "G₀W₀@r²SCAN quasiparticle energies with their ground state, 2 runs (7 atoms): 13 s (30 k-points, 562 bands, 100 eV screening cutoff) and 33 s (3 k-points, 2,194 bands, 260 eV screening cutoff) on 16 vCPUs (AMD EPYC).", "r²SCAN+rVV10 single point with band energies, 2 runs (7 atoms, 108 k-points): 9 s (bands at 3 k-points) and 11 s (bands at 15 k-points) on 4 vCPUs (AMD EPYC).", "r²SCAN single point, 2 runs (7 atoms): 6 s (48 k-points) and 11 s (180 k-points) on 4 vCPUs (AMD EPYC).", "r²SCAN single point with band energies (7 atoms, 108 k-points, bands at 170 k-points): 9 s on 16 vCPUs (AMD EPYC).", "r²SCAN single point with band energies, 2 runs (7 atoms, 108 k-points): 13 s (bands at 35 k-points) and 15 s (bands at 60 k-points) on 4 vCPUs (AMD EPYC).", "r²SCAN+SOC single point with band energies (7 atoms, 81 k-points, with a search for the band edges over many further k-points): 18 s on 16 vCPUs (AMD EPYC).", "r²SCAN single point with band energies (7 atoms, 108 k-points, bands at 3 k-points): 10 s on 4 vCPUs (AMD EPYC).", "Together these used 30 vCPU-minutes."]}}